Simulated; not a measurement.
{"title": "Rh dissolved in TiSi", "series": ["Guests in TiSi, between the sites", "Guests in TiSi, on the Si site", "Guests in TiSi, on the Ti site", "Rh in silicides, between the sites", "Rh in silicides, on a metal's site", "Rh in silicides, on a non-metal's site"], "method": "Plane-wave PAW DFT in our DFT code, in a neutral periodic cell of the ideal crystal, of fixed size, at 0 K, with no zero-point energy or spin–orbit coupling. The learned potential PET-MAD-S 1.6 proposed starting structures, and gives none of the values. r²SCAN relaxed them with quicker settings: a 2×2×2 k-mesh, a smearing of 0.2 eV, coarser grids, larger cores for a host's late metals, and plane waves that fade out around 390 eV. r²SCAN's energies are single points at those structures, on a 6×6×5 mesh (interpolated from a coarser one) with that cutoff at 450 eV and a search for lower electronic and magnetic states, and are extrapolated from a smearing of 0.1 eV to none. PBEsol, RPBE and optB86b-vdW gave single points on the coarse mesh, with spin only where r²SCAN has moments and with those structures stretched to each one's own lattice, and take r²SCAN's correction for the mesh.", "definitions": "A solution energy is that of putting one guest atom in the crystal, and is positive where that costs energy. The guest comes from face-centred cubic Rh. A removed host atom goes to a reservoir at either of two limits. Each is where the host meets that pure element (hexagonal close-packed Ti; diamond-cubic Si) or, if that comes first, where the other element's vacancies cost nothing. Each method has its own limits, which are named as in r²SCAN. These are outer bounds, which ignore antisites, the host's other compounds and any that the guest would form. A relaxation volume is by how much the defect would swell the crystal at a fixed shape (which the bulk modulus also assumes), from the cell's pressure. The strain energy is roughly what that swelling would take off the solution energy, and hasn't been taken off. A route's highest saddle includes the making of any vacancy, and so is its activation energy in equilibrium, along its easiest direction. Routes and sites that aren't listed aren't compared, and may be lower.", "known_errors": "These solution energies haven't been checked against measurements. Interstitials' barriers in compounds haven't been checked against measurements. In compounds, activation energies were on average 51% off the measured ones, and 9 of 10 were too high. That misses our mark for the values. In tests, a final mesh 1.6 times as dense moved 9 solution energies by 0.03 eV on average (0.9% of their size, and 0.06 eV at most). Cells of twice the size moved 15 solution energies by 0.05 eV on average (1.4% of their size, and 0.19 eV at most). VASP in our DFT code's place moved 9 solution energies by 0.01 eV on average (0.3% of their size, and 0.03 eV at most).", "doubts": ["Some of these results are doubtful; see the notes after them."], "host": {"name": "TiSi", "structure": "FeB type", "space_group": "Pnma (62)", "r²SCAN lattice constants, Å": [6.507, 3.631, 4.99], "r²SCAN bulk modulus, GPa": 155, "supercell": "96 sites, at least 11.91 Å from their images", "formation energy, eV per atom": {"r²SCAN": -0.81, "PBEsol": -0.85, "RPBE": -0.74, "optB86b-vdW": -0.77}, "r²SCAN mean Bader charges, e": {"Ti": 1.26, "Si": -1.26}, "r²SCAN chemical potentials, in eV from the pure elements'": {"Ti-rich": {"Ti": 0.0, "Si": -1.61}, "Si-rich": {"Ti": -1.61, "Si": 0.0}}}, "sites": {"on the Ti site": {"solution energy, eV": {"against pure Ti": {"r²SCAN": 1.41, "PBEsol": 1.36, "RPBE": 1.24, "optB86b-vdW": 1.38}, "Ti-rich": {"r²SCAN": 1.41, "PBEsol": 1.36, "RPBE": 1.24, "optB86b-vdW": 1.38}, "Si-rich": {"r²SCAN": -0.2, "PBEsol": -0.35, "RPBE": -0.24, "optB86b-vdW": -0.17}}, "agreement": "r²SCAN, PBEsol, RPBE and optB86b-vdW put its value against pure Ti from 1.24 to 1.41 eV, a spread of 12% of r²SCAN's value.", "in r²SCAN": {"guest's nearest atoms' distances, Å": {"Si": [2.5, 2.5, 2.5, 2.56, 2.56, 2.68, 2.76], "Ti": [3.21, 3.21, 3.23, 3.24]}, "guest's Bader charge, e": -0.67, "guest's Bader volume, Å³": 18.0, "guest's moment, μB": 0.0, "relaxation volume, Å³": -2.0, "those distances in the perfect crystal, Å": {"Si": [2.56, 2.57, 2.57, 2.57, 2.57, 2.72, 2.76], "Ti": [3.19, 3.19, 3.23, 3.23, 3.23, 3.23]}, "guest's distance from the site, Å": 0.07, "largest move of a host atom, Å": 0.08, "strain energy of the fixed cell, eV": 0.0, "atoms around the guest (x y z from it, Å)": "Si 1.72 -1.81 0.11; Si -0.89 0.01 -2.34; Si 1.71 1.82 0.11; Si -1.43 -1.79 1.13; Si -1.43 1.80 1.13; Si 2.33 0.01 -1.34; Si -0.89 0.01 2.61; Ti 0.91 -1.83 -2.47; Ti 0.91 1.85 -2.47; Ti -2.37 -1.82 -1.25; Ti -2.36 1.83 -1.25; Ti 0.91 -1.82 2.54; Ti 0.91 1.84 2.54; Ti 3.18 0.01 1.26"}}, "on the Si site": {"solution energy, eV": {"against pure Si": {"r²SCAN": 0.94, "PBEsol": 1.19, "RPBE": 0.84, "optB86b-vdW": 0.99}, "Ti-rich": {"r²SCAN": -0.67, "PBEsol": -0.52, "RPBE": -0.64, "optB86b-vdW": -0.56}, "Si-rich": {"r²SCAN": 0.94, "PBEsol": 1.19, "RPBE": 0.84, "optB86b-vdW": 0.99}}, "agreement": "r²SCAN, PBEsol, RPBE and optB86b-vdW put its value against pure Si from 0.84 to 1.19 eV, a spread of 37% of r²SCAN's value.", "in r²SCAN": {"guest's nearest atoms' distances, Å": {"Si": [2.38, 2.38], "Ti": [2.55, 2.56, 2.56, 2.65, 2.65, 2.72, 2.8]}, "guest's Bader charge, e": -1.8, "guest's Bader volume, Å³": 21.2, "guest's moment, μB": 0.0, "relaxation volume, Å³": 5.3, "those distances in the perfect crystal, Å": {"Si": [2.39, 2.39], "Ti": [2.56, 2.57, 2.57, 2.57, 2.57, 2.72, 2.76]}, "guest's distance from the site, Å": 0.1, "largest move of a host atom, Å": 0.07, "strain energy of the fixed cell, eV": 0.01, "atoms around the guest (x y z from it, Å)": "Si -0.46 -1.82 1.46; Si -0.46 1.82 1.46; Ti 0.95 0.00 -2.37; Ti -1.33 -1.88 -1.12; Ti -1.33 1.88 -1.12; Ti 1.92 -1.82 0.12; Ti 1.92 1.82 0.12; Ti -2.32 0.00 1.42; Ti 0.95 0.00 2.63; Si -3.11 0.00 -1.03; Si 3.34 0.00 -1.01"}}, "added, as an interstitial": {"solution energy, eV": {"r²SCAN": 2.6, "PBEsol": 2.66, "RPBE": 2.43, "optB86b-vdW": 2.62}, "agreement": "r²SCAN, PBEsol, RPBE and optB86b-vdW put it from 2.43 to 2.66 eV, a spread of 9% of r²SCAN's value.", "in r²SCAN": {"form": "The guest lies off the sites, 1.95 Å from the nearest.", "guest's nearest atoms' distances, Å": {"Si": [2.33, 2.44, 2.44, 2.45], "Ti": [2.34, 2.36, 2.36, 2.42]}, "guest's Bader charge, e": -1.52, "guest's Bader volume, Å³": 17.3, "guest's moment, μB": 0.0, "relaxation volume, Å³": 22.6, "atoms around the guest (x y z from it, Å)": "Si -1.10 0.00 -2.05; Ti -2.26 0.00 0.60; Ti 0.50 -2.09 -0.98; Ti 0.50 2.09 -0.98; Ti 1.58 0.00 1.84; Si -0.45 1.81 1.57; Si -0.45 -1.81 1.57; Si 2.26 0.00 -0.94; Si -1.05 0.00 3.06; Si 2.83 1.86 0.50; Si 2.83 -1.86 0.50", "strain energy of the fixed cell, eV": 0.18}}}, "compared": {"Ti-rich": {"lowest of these sites": {"r²SCAN": "Si site", "PBEsol": "Si site", "RPBE": "Si site", "optB86b-vdW": "Si site"}, "each route's highest saddle over the guest on its lowest site, eV": {"as an interstitial": {"r²SCAN": 4.73, "PBEsol": 4.62, "RPBE": 4.45, "optB86b-vdW": 4.53}, "by Ti vacancies": {"r²SCAN": 8.29, "PBEsol": 8.15, "RPBE": 7.59, "optB86b-vdW": 7.92}, "by Si vacancies": {"r²SCAN": 3.13, "PBEsol": 3.12, "RPBE": 2.9, "optB86b-vdW": 3.09}}, "lowest of these routes": {"r²SCAN": "by Si vacancies", "PBEsol": "by Si vacancies", "RPBE": "by Si vacancies", "optB86b-vdW": "by Si vacancies"}}, "Si-rich": {"lowest of these sites": {"r²SCAN": "Ti site", "PBEsol": "Ti site", "RPBE": "Ti site", "optB86b-vdW": "Ti site"}, "each route's highest saddle over the guest on its lowest site, eV": {"as an interstitial": {"r²SCAN": 4.26, "PBEsol": 4.44, "RPBE": 4.05, "optB86b-vdW": 4.14}, "by Ti vacancies": {"r²SCAN": 4.6, "PBEsol": 4.56, "RPBE": 4.24, "optB86b-vdW": 4.44}, "by Si vacancies": {"r²SCAN": 5.89, "PBEsol": 6.36, "RPBE": 5.46, "optB86b-vdW": 5.8}}, "lowest of these routes": {"r²SCAN": "as an interstitial", "PBEsol": "as an interstitial", "RPBE": "as an interstitial", "optB86b-vdW": "as an interstitial"}}}, "notes_on_the_results": {"doubts": ["The route by Si vacancies has doubts, which its own record lists."]}, "run_times": ["r²SCAN relaxation of the perfect supercell, in our DFT code (96 atoms): 67 s on 16 vCPUs (AMD EPYC).", "r²SCAN single points at the full cutoff, on the fine mesh with a search for lower electronic states, and on the coarse mesh, in our DFT code, 6 runs (96 to 97 atoms): 25 to 31 s each on one H100.", "single points in PBEsol, RPBE, optB86b-vdW, in our DFT code, 4 runs (96 to 97 atoms): 12 to 22 s each on one H100.", "relaxations of a reference crystal or molecule in each functional, in our DFT code, 8 runs (1 to 8 atoms): 6 to 63 s each on 8 vCPUs (AMD EPYC).", "a search for single sites' forms with the learned potential PET-MAD-S 1.6, which only proposes structures, 2 runs (96 atoms): 84 to 89 s each on 4 vCPUs (AMD EPYC).", "r²SCAN relaxations of one site, in our DFT code, 2 runs (96 atoms): 162 to 178 s each on 8 vCPUs (AMD EPYC 9755).", "a search for forms and paths with the learned potential PET-MAD-S 1.6, which only proposes structures (97 atoms): 795 s on 8 vCPUs (AMD EPYC).", "a stretch of the search for the lowest path, which is many r²SCAN relaxations and elastic bands, in our DFT code (97 atoms): 166 s on one H100."]}